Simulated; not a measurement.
{"formula": "Ni2RhP", "space_group": "Cmcm", "property": "relaxed structure and formation energy", "method": {"name": "r²SCAN", "program": "dft", "known_error": "On compounds other than oxides and halides in our tests, it missed measured formation enthalpies by 0.06 eV per atom and volumes by 1.6% on average. Its competing phases and elements may have used any of our builds. Put on one zero, their energies agreed within 0.13 meV per atom in nine of ten, but about one magnetic run in fifty ended in another state."}, "notes": ["A learned potential took the relaxation's first steps, and DFT finished it. No distortion of lower symmetry was looked for, except any that an order of spins or orbitals brings, so the crystal may be unstable against one.", "The hull is built from a list of measured and predicted phases of these elements, in the same method. Most of those were relaxed by a learned potential and then loosely by DFT, which in a few left the potential's cell as it was.", "In our tests the cohesive energies of 22 transition metals missed by 0.4 eV per atom on average, and a compound carries its elements' errors in proportion.", "The states at the Fermi level are averaged over about 0.1 eV.", "The formation energy is relative to ferromagnetic fcc Ni, fcc Rh and black P (measured enthalpies usually start from red P or else from white P, which lies higher).", "Our list of phases has no other structure of this formula, so none was compared."], "structure": {"cell": {"a": 3.468, "b": 8.011, "c": 6.631}, "sites": [["Ni", "8f", 0, 0.1467, 0.0575], ["Rh", "4c", 0, 0.4426, 0.25], ["P", "4c", 0, 0.7372, 0.25]], "relaxed_in": "r²SCAN", "before_relaxation": {"source": "a calculated one from the Alexandria database", "space_group": "Cmcm", "cell": {"a": 3.512, "b": 8.081, "c": 6.698}, "sites": [["Ni", "8f", 0, 0.1468, 0.0575], ["Rh", "4c", 0, 0.4437, 0.25], ["P", "4c", 0, 0.7383, 0.25]]}}, "values": {"formation_energy_eV_per_atom": -0.486, "energy_above_hull_meV_per_atom": 49, "cohesive_energy_eV_per_atom": 5.02, "band_gap_eV": 0.0, "states_at_fermi_level_per_eV_per_atom": 0.64, "unenhanced_sommerfeld_coefficient_mJ_per_K2_per_mol_of_atoms": 1.51, "density_g_per_cm3": 9.06, "volume_Å3_per_atom": 11.51, "magnetic_order": "none", "dimensions_of_bonding": 3, "is_polar": false, "nearest_neighbours_Å": {"Ni–P": 2.24, "Rh–P": 2.36}, "neighbours": {"Ni": "3 P (1 at 2.24 and 2 at 2.27 Å), 4 Ni (1 at 2.47, 2 at 2.52 and 1 at 2.55 Å) and 5 Rh (1 at 2.69, 2 at 2.70 and 2 at 2.77 Å)", "Rh": "3 P (1 at 2.36 and 2 at 2.39 Å) and 10 Ni (2 at 2.69, 4 at 2.70 and 4 at 2.77 Å)", "P": "6 Ni (2 at 2.24 and 4 at 2.27 Å) and 3 Rh (1 at 2.36 and 2 at 2.39 Å)"}, "shortest_distances_of_other_pairs_Å": {"Rh–Rh": 3.44}, "lowest_mixture_of_other_formulas": [{"formula": "Ni3P", "space_group": "I-4", "share_of_atoms": 0.5, "formation_energy_eV_per_atom": -0.438, "structure_is_from": "the Materials Project"}, {"formula": "Rh2P", "space_group": "Fm-3m", "share_of_atoms": 0.375, "formation_energy_eV_per_atom": -0.844, "structure_is_from": "the Materials Project"}, {"formula": "Ni", "share_of_atoms": 0.125}], "energy_above_that_mixture_meV_per_atom": 49}, "notes_on_the_results": {"notes": ["Through its 3 P, Ni shares edges with 3 Ni and 1 Rh, and corners with 9 Ni (Ni–P–Ni 100 to 143°) and 7 Rh. Through its 3 P, Rh shares edges with 2 Ni, and corners with 14 Ni and 6 Rh (Rh–P–Rh 93 to 134°).", "The relaxed crystal is itself among the listed phases, one from Alexandria.", "No lower state came from starting with parallel or opposed spins."]}, "run_times": {"relaxation_and_ground_state": ["The learned potential PET-OMat, first guess at the structure, which DFT may not use (8 atoms): 9 s on 4 vCPUs (AMD EPYC).", "r²SCAN single point, 9 runs (8 atoms): from 9 s (400 k-points, light settings) to 24 s (400 k-points, spin-polarised, light settings) on 4 vCPUs (AMD EPYC), summing to 2.5 min.", "r²SCAN single point, 2 runs (16 atoms, 200 k-points, spin-polarised, light settings): 11 to 12 s each on 16 vCPUs (AMD EPYC).", "r²SCAN relaxation (8 atoms, 480 k-points, 7 steps): 11 s on 16 vCPUs (AMD EPYC).", "r²SCAN single point with band energies (8 atoms, 480 k-points, bands at 396 k-points): 9 s on 16 vCPUs (AMD EPYC).", "Together these used 22 vCPU-minutes."]}}